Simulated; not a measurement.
{"formula": "CaReN2", "space_group": "P4/mmm", "property": "orbital make-up of the electronic states", "method": {"name": "r²SCAN, with Löwdin's projections of the states", "program": "our DFT code", "known_error": "In our tests on 61 crystals, our DFT code and VASP agreed within 0.05 eV on a centre and 1 point on a share nine times in ten, but another choice of orbitals often changes a share by 10 to 60% of itself, and typically moves a centre by 0.1 eV, or by 0.3 for an early metal's d and 0.7 for a metal's p."}, "notes": ["Our DFT code projects the states on free atoms' orbitals, made orthogonal by Löwdin's method, and our own script averages over energy, so counts and shares are approximate.", "A shell's centre is the mean energy of the middle 80% of its filled states, over all its element's atoms, and its marks are the means around their 10% and 90% points. Its count includes its share of the bonds, so a formally empty shell has one too.", "What a shell has below the lowest energy that is counted, as in the 2s bands of N, O and F, is left out, so its count can be short.", "Energies are from the Fermi level, and states are counted down to −12 eV. A shell may have gaps between its marks, so its centre is a mean and needn't be a level. Weight in a distant band can pull a mark far out, and the centre too.", "Densities of states are of both spins, and are converged to about 5%, except beside narrow peaks and in dips. Those at the Fermi level are averaged over about 0.1 eV, so beside a steep edge they take in its tail.", "The rest of the states lies in shells that aren't named, such as most elements' outer s, or in no orbital, as between the atoms. Most metals' empty p shells aren't projected on, so their neighbours' counts and shares take in part of that weight.", "The empty d shell of Ca is projected on for the shares, and not for the counts.", "The d shell of Ca is wide enough to take in part of the neighbours' states, so its weight at the Fermi level can be too high.", "These states are calculated without spin–orbit coupling, which would split Re 5d."], "values": {"filled_shells": {"Re 5d": {"electrons_per_atom": 5.1, "centre_eV": -3.72, "lower_mark_eV": -6.6, "upper_mark_eV": -0.8}, "N 2p": {"electrons_per_atom": 4.2, "centre_eV": -4.12, "lower_mark_eV": -6.8, "upper_mark_eV": -1.5}}, "states_at_the_fermi_level_per_eV_per_atom": 0.25, "mean_states_per_eV_per_atom_in_ranges_from_the_fermi_level": {"−1.5 to 0 eV": 0.3, "−0.3 to 0 eV": 0.25, "0 to 0.3 eV": 0.26, "0 to 1.5 eV": 0.29}, "shares_at_the_fermi_level_percent": {"Re 5d": 60, "N 2p": 27, "Ca 3d": 8, "the rest": 5}, "states_at_the_fermi_level_per_eV_per_atom_of_its_element": {"Ca 3d": 0.077, "Re 5d": 0.61, "N 2p": 0.13}}, "structure": {"cell": {"a": 3.907, "c": 3.243}, "sites": [["Ca", "1a", 0, 0, 0], ["Re", "1d", 0.5, 0.5, 0.5], ["N", "2e", 0, 0.5, 0.5]], "relaxed_in": "r²SCAN", "starting_structure": "a calculated one from the Alexandria database"}, "ground_state": {"method": "r²SCAN", "program": "our DFT code", "energy_above_hull_meV_per_atom": 0, "magnetic_order": "none"}, "notes_on_the_results": {"notes": ["Within 1.5 eV of the Fermi level the density of states, per eV and atom and averaged over about 0.1 eV, is highest (0.39) at the lower end of that range. Within 1.5 eV of the Fermi level it is lowest (0.25) at −0.10 eV."]}, "run_times": {"this_property": ["Our DFT code, r²SCAN single point with density of states, 2 runs (4 atoms, 891 k-points, 5,780-point k-mesh for the density of states): 16 to 17 s each on 4 vCPUs (Intel Xeon).", "Of these, the runs added for the analysis of the shells (methods run: r²SCAN) used 68 vCPU-seconds.", "Of these, the runs added for the analysis of the Fermi level (methods run: r²SCAN) used 64 vCPU-seconds.", "A calculation may also rest on runs that weren't added for it."]}}